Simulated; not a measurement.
{"material": "amorphous SiO₂/largely crystalline HfO₂ with an oxide layer of 50% P and 50% Y", "family": "dipole layers between amorphous silica and largely crystalline hafnia", "design": {"dopant": "P", "codopant": "Y", "share": 50}, "added_cations_1e14_per_cm2": {"P": 3.63, "Y": 3.63}, "method": "Learned potentials made this structure. NEP89 quenched the two films, and PET-MAD relaxed them, and then, with every mass set to 25 u, melted the middle of the stack at 5000 K, held it at 3200 K for 4.5 ps, cooled it to 1400 K in 9 ps and then to 100 K, and relaxed it. r²SCAN at 500 eV (PAW, Γ point, dipole correction) then relaxed it for up to 12 steps, towards 0.12 eV/Å. Atoms tagged 0 stayed where the potentials put them, and those tagged 2 moved as one body. A threshold shift is the vacuum step of a blank, which is the same stack with a layer of HfO₂, less this stack's. In trials with P alone, no chain of bonds joined the silica to the hafnia in 3 of 16 cells. The shift of such a cell is that of two separate faces with the oxide between them, and not of a bonded gate stack.", "check_against_measurements": "This method missed its check: for six elements, differences between mean shifts were 0.32 V off, where 0.25 was allowed and predicting no change gives 0.44. That supports a large change's direction, and not its size. The other quantities are unchecked. No measured shift was compared for P. Measured with Y alone, in other stacks: −0.14 V for 0.1 nm of its oxide, and −0.22 V for 0.7 nm (Zheng et al., IEEE Transactions on Electron Devices, 2022).", "limits": "There is no silicon channel, gate metal or fixed charge, and the layer was put at the interface by hand. The potentials have no explicit long-range electrostatics. PET-MAD's energies favour large dipoles more than r²SCAN's do, so it probably exaggerates differences between layers. The slab's free faces can set its gap.", "note": "This is one small glass. Its step scatters by about 0.8 V from glass to glass, so only the mean of many is a prediction. A state's shares are as the DFT code divides it among the atoms, and another division would give other shares.", "caution": "Some of these results are doubtful; see the notes after them.", "zero_of_the_shifts": "The blank only adds HfO₂ to HfO₂, which should shift nothing, yet its vacuum step lies 0.26 ± 0.05 V from that of the stack with no layer, for an unknown cause. So the zero of these shifts is unsure by about that much, and those from the blank were mostly more negative than the measured ones.", "threshold_shift_of_all_cells_V": {"mean": -0.352, "standard_error": 0.103, "cells": 126, "mean_from_the_stack_with_no_layer": -0.091}, "r2SCAN": {"vacuum_step_hafnia_less_silica_eV": -2.213, "slab_gap_eV": 3.473, "highest_filled_state_shares": {"O": 0.96, "Si": 0.04, "Hf": 0.0, "P": 0.0, "Y": 0.0}, "lowest_empty_state_shares": {"O": 0.39, "Si": 0.0, "Hf": 0.61, "P": 0.0, "Y": 0.0}, "threshold_shift_V": 0.923, "largest_force_left_eV_per_angstrom": 0.444, "dopants": {"P": {"effective_coordination_number": 3.93, "oxygen_bond_angstrom": 1.536, "share_of_its_oxygens_on_Si": 0.31, "share_of_its_oxygens_on_Hf": 0.31}, "Y": {"effective_coordination_number": 5.14, "oxygen_bond_angstrom": 2.252, "share_of_its_oxygens_on_Si": 0.06, "share_of_its_oxygens_on_Hf": 0.53}}, "Si_O_Si_bridges": 46, "oxygens_on_one_Si": 5, "O_O_bonds": 0}, "structure_from_the_learned_potentials": {"cell_angstrom": [10.5, 10.5, 30.0], "elements": "O Si O Si O O O Si Si Si Si O O O O O O O Si O O O O O O O O Si Si O O O Si Si Si Si O O O O O Si O Si Si O O Si O O O Si Si Si O O Si O O O O O O O O O O Si Si O O Si O O O Hf Hf O O O O Hf Hf O O Hf O O O Hf Hf O Hf O O O O O O Hf Hf Hf O Hf Hf O O O O O O O O O Hf Hf Hf O O O O Hf Hf O O O Hf O O Hf O Hf Hf O Hf O O O O Hf O O O O P O O O P O O O Y O O O P O O O O Y O Y O O Y P", "tags": "000111001000100001110011001000101100001100001110000111111100111110111110122111221122221221111121112222111211111111122221222222111121212122122222111111111111111111111111", "positions_angstrom": [[5.39, 8.342, 5.902], [2.246, 3.444, 5.986], [2.34, 6.485, 7.97], [3.377, 9.069, 10.862], [9.152, 5.393, 10.694], [8.903, 9.402, 13.21], [1.194, 2.421, 5.268], [0.856, 8.887, 6.485], [7.924, 4.524, 10.126], [4.861, 2.137, 6.601], [2.404, 6.354, 6.341], [0.125, 1.775, 7.594], [10.223, 0.522, 10.234], [1.341, 10.381, 6.047], [5.27, 7.155, 8.218], [6.27, 3.005, 6.613], [5.158, 4.375, 8.461], [3.122, 3.845, 10.005], [1.18, 0.898, 11.016], [2.999, 5.955, 13.509], [3.773, 2.955, 5.694], [7.704, 4.504, 8.496], [8.845, 1.486, 12.744], [7.725, 7.228, 12.422], [3.962, 6.274, 5.972], [1.108, 8.76, 8.082], [2.453, 7.881, 10.271], [6.443, 4.4, 7.465], [5.823, 9.786, 6.516], [7.312, 9.922, 5.927], [7.581, 0.762, 10.464], [1.628, 7.661, 5.746], [6.526, 6.555, 11.559], [4.92, 2.225, 11.985], [0.986, 2.712, 8.574], [5.941, 8.342, 9.073], [6.418, 5.698, 6.473], [5.719, 9.681, 8.145], [2.492, 10.384, 10.868], [5.235, 6.598, 12.569], [4.353, 1.982, 8.152], [0.433, 1.247, 6.09], [5.031, 0.62, 6.042], [8.786, 10.09, 6.48], [9.767, 0.275, 13.323], [4.779, 8.96, 10.114], [3.909, 8.905, 12.469], [1.553, 7.498, 8.984], [9.752, 8.802, 6.217], [9.444, 0.815, 5.628], [1.853, 4.984, 5.651], [2.355, 3.576, 11.444], [0.193, 5.169, 10.259], [7.945, 8.797, 12.089], [0.636, 0.152, 12.54], [1.398, 2.343, 11.844], [7.769, 1.895, 11.627], [5.201, 2.388, 10.418], [0.121, 3.906, 9.221], [8.699, 10.322, 8.095], [6.712, 7.453, 10.178], [6.636, 5.06, 10.984], [5.194, 4.596, 14.03], [0.368, 6.609, 9.554], [1.703, 1.718, 9.581], [2.088, 3.343, 7.585], [1.31, 4.865, 11.418], [8.827, 10.435, 9.754], [4.379, 3.173, 9.243], [8.255, 3.085, 10.705], [8.577, 9.035, 10.595], [5.295, 6.881, 6.616], [2.565, 9.33, 15.356], [7.875, 0.586, 24.727], [7.547, 9.336, 22.914], [4.903, 5.997, 20.569], [3.895, 10.307, 16.344], [10.42, 2.435, 16.287], [10.316, 0.591, 24.676], [5.018, 9.342, 22.718], [6.381, 0.617, 20.979], [1.642, 2.739, 17.228], [1.184, 4.086, 23.203], [2.624, 4.085, 24.729], [5.065, 7.59, 24.676], [9.02, 5.836, 24.303], [6.264, 7.605, 21.039], [7.875, 4.086, 24.732], [2.297, 2.336, 22.915], [10.12, 5.915, 20.645], [0.014, 9.32, 20.636], [2.404, 0.933, 17.208], [10.266, 2.237, 20.569], [3.459, 2.459, 19.308], [2.625, 0.585, 24.729], [6.46, 2.359, 12.581], [5.772, 4.125, 20.914], [8.322, 5.564, 19.98], [7.547, 2.337, 22.916], [3.769, 5.835, 24.304], [3.77, 9.334, 24.303], [6.434, 4.087, 23.204], [3.806, 7.872, 20.429], [2.311, 7.366, 19.148], [7.671, 0.777, 19.113], [2.297, 9.336, 22.914], [4.139, 9.962, 18.506], [2.984, 7.301, 17.336], [0.506, 4.122, 21.019], [8.618, 2.632, 19.598], [8.766, 0.763, 17.314], [0.917, 2.12, 18.987], [9.106, 7.899, 20.508], [9.198, 0.292, 20.326], [5.008, 2.236, 20.481], [1.183, 0.586, 23.204], [9.021, 2.336, 24.304], [10.316, 4.091, 24.673], [10.27, 2.343, 22.719], [1.11, 0.614, 21.087], [7.875, 7.586, 24.728], [1.184, 7.586, 23.201], [9.02, 9.336, 24.303], [2.624, 7.584, 24.727], [10.268, 9.345, 22.717], [10.268, 5.845, 22.718], [5.101, 9.452, 20.376], [3.841, 0.46, 20.867], [1.39, 9.278, 19.163], [7.553, 7.458, 19.332], [2.297, 5.834, 22.914], [2.524, 0.634, 19.321], [6.434, 7.586, 23.203], [2.644, 4.271, 16.665], [6.434, 0.585, 23.202], [4.602, 1.483, 15.72], [7.547, 5.835, 22.917], [10.316, 7.591, 24.674], [1.055, 7.441, 21.062], [3.77, 2.335, 24.305], [5.019, 2.342, 22.72], [5.065, 4.09, 24.676], [5.065, 0.588, 24.675], [5.018, 5.845, 22.719], [5.05, 9.795, 13.054], [6.808, 9.354, 19.045], [8.795, 7.278, 17.702], [6.223, 2.125, 18.855], [9.231, 1.492, 16.024], [4.566, 6.709, 15.169], [0.26, 6.646, 16.214], [3.703, 3.213, 12.385], [2.23, 7.298, 15.257], [3.348, 5.571, 19.428], [6.04, 4.187, 16.844], [5.993, 6.148, 18.835], [9.928, 6.249, 17.404], [9.798, 0.475, 14.977], [6.418, 9.504, 12.341], [8.067, 2.27, 15.473], [4.592, 0.722, 12.581], [6.003, 2.905, 15.146], [9.328, 4.857, 17.414], [7.396, 4.142, 18.514], [5.18, 9.665, 14.532], [0.413, 6.321, 18.713], [4.337, 5.455, 17.211], [4.487, 5.917, 13.82]]}, "structure_after_r2SCAN": {"cell_angstrom": [10.5, 10.5, 30.0], "elements": "O Si O Si O O O Si Si Si Si O O O O O O O Si O O O O O O O O Si Si O O O Si Si Si Si O O O O O Si O Si Si O O Si O O O Si Si Si O O Si O O O O O O O O O O Si Si O O Si O O O Hf Hf O O O O Hf Hf O O Hf O O O Hf Hf O Hf O O O O O O Hf Hf Hf O Hf Hf O O O O O O O O O Hf Hf Hf O O O O Hf Hf O O O Hf O O Hf O Hf Hf O Hf O O O O Hf O O O O P O O O P O O O Y O O O P O O O O Y O Y O O Y P", "tags": "000111001000100001110011001000101100001100001110000111111100111110111110122111221122221221111121112222111211111111122221222222111121212122122222111111111111111111111111", "positions_angstrom": [[5.39, 8.342, 5.902], [2.246, 3.444, 5.986], [2.34, 6.485, 7.97], [3.425, 9.067, 10.842], [9.209, 5.381, 10.728], [8.997, 9.438, 13.352], [1.194, 2.421, 5.268], [0.856, 8.887, 6.485], [8.012, 4.516, 10.088], [4.861, 2.137, 6.601], [2.404, 6.354, 6.341], [0.125, 1.775, 7.594], [10.257, 0.654, 10.127], [1.341, 10.381, 6.047], [5.27, 7.155, 8.218], [6.27, 3.005, 6.613], [5.158, 4.375, 8.461], [3.139, 3.847, 10.01], [1.246, 0.889, 10.923], [3.188, 6.293, 13.32], [3.773, 2.955, 5.694], [7.704, 4.504, 8.496], [8.894, 1.421, 12.595], [7.824, 7.267, 12.361], [3.962, 6.274, 5.972], [1.108, 8.76, 8.082], [2.477, 7.898, 10.263], [6.443, 4.4, 7.465], [5.823, 9.786, 6.516], [7.312, 9.922, 5.927], [7.571, 0.772, 10.369], [1.628, 7.661, 5.746], [6.709, 6.643, 11.351], [5.026, 2.359, 11.994], [0.986, 2.712, 8.574], [5.941, 8.342, 9.073], [6.418, 5.698, 6.473], [5.719, 9.681, 8.145], [2.599, 10.407, 10.787], [5.286, 6.782, 12.107], [4.353, 1.982, 8.152], [0.433, 1.247, 6.09], [5.031, 0.62, 6.042], [8.786, 10.09, 6.48], [9.894, 0.305, 13.209], [4.863, 8.897, 10.186], [3.996, 9.029, 12.5], [1.553, 7.498, 8.984], [9.752, 8.802, 6.217], [9.444, 0.815, 5.628], [1.853, 4.984, 5.651], [2.399, 3.552, 11.448], [0.241, 5.154, 10.276], [8.105, 8.847, 12.152], [0.682, 0.025, 12.333], [1.474, 2.287, 11.83], [7.818, 1.902, 11.517], [5.257, 2.474, 10.415], [0.121, 3.906, 9.221], [8.699, 10.322, 8.095], [6.976, 7.542, 9.996], [6.745, 5.104, 10.912], [5.38, 4.868, 13.702], [0.394, 6.6, 9.58], [1.78, 1.737, 9.54], [2.088, 3.343, 7.585], [1.336, 4.82, 11.437], [8.874, 10.476, 9.732], [4.388, 3.178, 9.233], [8.368, 3.067, 10.61], [8.78, 9.142, 10.706], [5.295, 6.881, 6.616], [2.891, 10.375, 15.076], [8.913, 1.701, 24.214], [8.585, 10.451, 22.4], [5.893, 7.084, 20.052], [4.441, 10.974, 16.04], [11.215, 2.965, 15.484], [11.354, 1.706, 24.163], [6.056, 10.458, 22.204], [7.39, 1.692, 20.525], [2.232, 3.7, 16.588], [2.222, 5.201, 22.689], [3.662, 5.2, 24.216], [6.103, 8.706, 24.162], [10.059, 6.951, 23.789], [7.292, 8.664, 20.526], [8.913, 5.201, 24.218], [3.336, 3.451, 22.402], [11.16, 7.028, 20.11], [0.992, 10.444, 20.121], [3.355, 2.096, 16.803], [11.215, 3.373, 20.074], [4.439, 3.639, 18.979], [3.663, 1.7, 24.215], [6.594, 2.501, 12.501], [6.808, 5.236, 20.418], [9.348, 6.645, 19.502], [8.585, 3.453, 22.402], [4.807, 6.951, 23.79], [4.808, 10.45, 23.789], [7.472, 5.203, 22.691], [4.804, 8.933, 20.053], [3.38, 8.636, 18.631], [8.617, 1.831, 18.742], [3.335, 10.451, 22.401], [4.884, 10.828, 18.157], [4.031, 8.508, 16.781], [1.522, 5.238, 20.505], [9.548, 3.732, 19.14], [9.677, 1.658, 17.0], [1.822, 3.247, 18.462], [10.125, 9.028, 19.85], [10.179, 1.436, 19.945], [6.028, 3.348, 20.021], [2.222, 1.701, 22.69], [10.059, 3.452, 23.791], [11.354, 5.207, 24.16], [11.308, 3.458, 22.205], [2.119, 1.766, 20.574], [8.914, 8.701, 24.215], [2.223, 8.702, 22.687], [10.058, 10.451, 23.79], [3.663, 8.7, 24.214], [11.307, 10.46, 22.204], [11.306, 6.96, 22.204], [6.06, 10.517, 19.918], [4.866, 1.576, 20.383], [2.302, 10.444, 18.635], [8.526, 8.506, 18.782], [3.335, 6.95, 22.401], [3.49, 1.853, 18.888], [7.472, 8.701, 22.69], [3.384, 5.174, 16.289], [7.472, 1.701, 22.689], [5.588, 1.857, 15.314], [8.586, 6.95, 22.403], [11.354, 8.706, 24.16], [2.067, 8.585, 20.543], [4.808, 3.45, 23.791], [6.058, 3.457, 22.207], [6.103, 5.205, 24.162], [6.104, 1.703, 24.162], [6.056, 6.96, 22.206], [5.229, 9.923, 12.954], [7.729, 10.409, 18.573], [9.688, 7.98, 17.154], [7.186, 3.173, 18.378], [9.944, 2.125, 15.557], [5.045, 7.142, 14.629], [1.181, 7.53, 15.682], [3.744, 3.254, 12.412], [2.997, 8.309, 14.719], [4.298, 6.756, 18.918], [6.856, 5.099, 16.412], [6.97, 7.187, 18.323], [10.972, 7.124, 16.936], [10.188, 0.835, 14.738], [6.559, 9.551, 12.258], [8.774, 2.933, 15.062], [4.762, 0.798, 12.444], [6.681, 3.543, 14.883], [10.584, 5.65, 17.036], [8.354, 5.212, 17.992], [5.389, 9.796, 14.431], [1.456, 7.448, 18.184], [5.117, 6.345, 16.77], [4.678, 6.187, 13.457]]}, "notes_on_the_results": {"known_limit": "The melt's height was fixed by an assumed volume for each oxide, mostly near its crystal's, so the added thickness largely repeats that input, and says little about which volumes suit a glass. Also, the blank's own HfO₂ opens about two Si–O–Si bridges a cell, and leaves about four more oxygens on one Si, so a gain in bridges against the blank needn't mean that a layer makes any. "}, "run_times": ["melt and quench of 2 cells with the learned potential PET-MAD, 64 runs (168 atoms): 2,067 to 4,628 s each on 4 vCPUs (AMD EPYC, Intel Xeon).", "r²SCAN relaxation, 128 runs (168 atoms): 126 to 1,154 s each on 16 vCPUs (AMD EPYC, Intel Xeon).", "HSE06 single point, 4 runs (168 atoms): 426 to 1,003 s each on 16 vCPUs (AMD EPYC, Intel Xeon)."]}